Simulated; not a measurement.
{"formula": "Sr5ZrTi4O15", "space_group": "Cmmm", "property": "refractive index and optical absorption", "method": {"name": "r²SCAN by independent particles, moved to HSE06's gap, without excitons, local fields, phonons or spin–orbit coupling", "program": "dft", "known_error": "In our tests on 54 crystals with direct gaps over 1.2 eV, it missed the refractive index measured below the gap by 3% on average, while Abbe numbers were about a quarter too high, and absorption near the edge was often only half the measured."}, "notes": ["The onsets share the error of HSE06's gap. In our tests on 25 oxides of early transition metals to which it gave 2 to 4 eV, HSE06 missed the measured gap, mostly an edge of absorption, by 0.4 eV on average, and was usually too wide.", "Coordinates of k are in the reciprocal axes of the conventional cell.", "The remaining notes are on the crystal's structure and ground state.", "The gap in r²SCAN is typically 20 to 30% too narrow, by our tests."], "caution": "The crystal's structure or ground state is in some doubt; see the notes after the results.", "structure": {"cell": {"a": 5.585, "b": 27.942, "c": 3.973}, "sites": [["Sr", "2a", 0, 0, 0], ["Sr", "4i", 0, 0.2008, 0], ["Sr", "4i", 0, 0.3952, 0], ["Zr", "2c", 0.5, 0, 0.5], ["Ti", "4j", 0, 0.1025, 0.5], ["Ti", "4j", 0, 0.2989, 0.5], ["O", "2b", 0.5, 0, 0], ["O", "4f", 0.25, 0.25, 0.5], ["O", "4i", 0, 0.104, 0], ["O", "4i", 0, 0.299, 0], ["O", "8q", 0.2395, 0.0528, 0.5], ["O", "8q", 0.247, 0.3484, 0.5]], "relaxed_in": "r²SCAN", "starting_structure": "a calculated one from the Materials Project"}, "values": {"refractive_index_at_long_wavelengths": 2.17, "electronic_permittivity": 4.7, "refractive_index_at_589_nm": 2.24, "refractive_index_at_589_nm_by_polarisation": {"along a": 2.25, "along b": 2.25, "along c": 2.24}, "birefringence_at_long_wavelengths": 0.005, "birefringence_at_589_nm": 0.003, "abbe_number": 21, "onset_of_direct_absorption_at_1_per_μm_eV": 3.9, "onset_above_band_gap_eV": 0.41, "onset_of_direct_absorption_at_10_per_μm_eV": 4.2, "direct_absorption_at_589_nm_per_μm": 0, "efficiency_of_an_ideal_solar_cell_0.5_μm_thick_by_direct_absorption_percent": 0.1}, "ground_state": {"method": "r²SCAN", "program": "dft", "energy_above_hull_meV_per_atom": 22, "magnetic_order": "none"}, "notes_on_the_results": {"notes": ["Every transition is moved up by 1.09 eV, which makes the least direct gap 3.65 eV, as in HSE06. The band gap in HSE06 is 3.48 eV, and without phonons nothing is absorbed between the two. The calculated cell is nearly 5 copies of a smaller one, whose bands it folds together, so the least direct gap here may be an indirect gap of that smaller cell.", "The transition across r²SCAN's least direct gap, at a point near k = (0.06, 0.67, 0) in this cell's folded zone, is forbidden or nearly so: its Kane energy 2|p|²/m is under 0.01 eV. The first transition at that point whose mean Kane energy is 1 eV or more lies 1.23 eV higher.", "Up to 11 eV, the mean ε₂, smoothed by 0.1 eV, has peaks of 6.8 at 5.8 eV and 4.6 at 9.1 eV.", "The remaining notes are on the crystal's structure and ground state.", "Another structure of this formula, one from the Materials Project in space group R-3m, lies 7 meV per atom below the crystal."]}, "run_times": {"this_property": ["HSE06 single point with band energies (25 atoms, 30 k-points, bands at 6 k-points): 32 s on 16 vCPUs (AMD EPYC).", "r²SCAN single point with independent-particle optics (25 atoms, 50 k-points, 220 bands, k·p interpolation between the k-points): 2.1 min on 4 vCPUs (AMD EPYC).", "r²SCAN single point with independent-particle optics (25 atoms, 50 k-points, 1 k-point for the optics, 88 empty bands): 43 s on 4 vCPUs (AMD EPYC).", "Together these used 20 vCPU-minutes."]}}